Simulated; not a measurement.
{"material": "amorphous SiO₂/largely crystalline HfO₂ with an oxide layer of 75% Ta and 25% P", "family": "dipole layers between amorphous silica and largely crystalline hafnia", "design": {"dopant": "Ta", "codopant": "P", "share": 25}, "added_cations_1e14_per_cm2": {"P": 1.81, "Ta": 5.44}, "method": "Learned potentials made this structure. NEP89 quenched the two films, and PET-MAD relaxed them, and then, with every mass set to 25 u, melted the middle of the stack at 5000 K, held it at 3200 K for 4.5 ps, cooled it to 1400 K in 9 ps and then to 100 K, and relaxed it. r²SCAN at 500 eV (PAW, Γ point, dipole correction) then relaxed it for up to 12 steps, towards 0.12 eV/Å. Atoms tagged 0 stayed where the potentials put them, and those tagged 2 moved as one body. The undoped stacks' and crystalline oxides' values were calculated beforehand in the DFT code, with the same PAW files. A threshold shift is the vacuum step of a blank, which is the same stack with a layer of HfO₂, less this stack's. In trials with P alone, no chain of bonds joined the silica to the hafnia in 3 of 16 cells. The shift of such a cell is that of two separate faces with the oxide between them, and not of a bonded gate stack.", "check_against_measurements": "This method missed its check: for six elements, differences between mean shifts were 0.32 V off, where 0.25 was allowed and predicting no change gives 0.44. That supports a large change's direction, and not its size. The other quantities are unchecked.", "limits": "There is no silicon channel, gate metal or fixed charge, and the layer was put at the interface by hand. The potentials have no explicit long-range electrostatics. PET-MAD's energies favour large dipoles more than r²SCAN's do, so it probably exaggerates differences between layers. The slab's free faces can set its gap. The melt's height is fixed by an assumed volume for each oxide, which the added thickness mostly repeats.", "note": "This is one small glass. Its step scatters from glass to glass by 0.6 to 1.2 V, depending on the layer, so only the mean of many is a prediction. A state's shares are as the DFT code divides it among the atoms, and another division would give other shares.", "zero_of_the_shifts": "The blank only adds HfO₂ to HfO₂, which should shift nothing, yet its vacuum step lies 0.26 ± 0.05 V from that of the stack with no layer, for an unknown cause. So the zero of these shifts is unsure by about that much, and those from the blank were mostly more negative than the measured ones. This layer's mean shift is negative from the blank and positive from the stack with no layer, so the calculation doesn't show which way it moves a threshold.", "threshold_shift_of_all_cells_V": {"mean": -0.209, "standard_error": 0.077, "cells": 125, "mean_from_the_stack_with_no_layer": 0.042}, "r2SCAN": {"vacuum_step_hafnia_less_silica_eV": -2.018, "slab_gap_eV": 3.827, "highest_filled_state_shares": {"O": 0.95, "Si": 0.0, "Hf": 0.05, "P": 0.0, "Ta": 0.0}, "lowest_empty_state_shares": {"O": 0.35, "Si": 0.0, "Hf": 0.14, "P": 0.0, "Ta": 0.5}, "threshold_shift_V": 0.074, "largest_force_left_eV_per_angstrom": 0.325, "dopants": {"P": {"effective_coordination_number": 3.96, "oxygen_bond_angstrom": 1.54, "share_of_its_oxygens_on_Si": 0.38, "share_of_its_oxygens_on_Hf": 0.62}, "Ta": {"effective_coordination_number": 5.25, "oxygen_bond_angstrom": 1.959, "share_of_its_oxygens_on_Si": 0.45, "share_of_its_oxygens_on_Hf": 0.52}}, "Si_O_Si_bridges": 39, "oxygens_on_one_Si": 19, "O_O_bonds": 0}, "structure_from_the_learned_potentials": {"cell_angstrom": [10.5, 10.5, 30.0], "elements": "O O O O O Si Si O Si Si Si Si O O O O O O Si O O O Si O Si Si O Si Si O O O O O O Si O O O O Si O O O O Si Si Si O O O Si Si Si O O O O O O O Si O O O Si O O Si Si O O Hf Hf O Hf Hf O Hf O O O O O Hf O O O O Hf O O Hf Hf Hf Hf Hf O Hf O O Hf Hf O O O O O O O O Hf O O Hf O Hf O O O O O Hf O O Hf O O O O O Hf O O O O Hf O Hf O O O Hf O O O O O O O O O O P Ta Ta O O O O O O Ta Ta O O Ta P O Ta O O", "tags": "1110001010101101001111000100110001011100111010110101001111011100011100002121211222111211111221211111222121112222222222212111111221222111211212221111111111111111111111111111", "positions_angstrom": [[7.26, 0.849, 9.538], [1.198, 7.774, 9.834], [7.755, 9.432, 13.447], [3.056, 2.138, 5.376], [9.836, 2.84, 7.668], [6.588, 8.017, 8.625], [7.663, 7.986, 14.192], [6.633, 6.939, 7.421], [2.713, 8.238, 9.443], [5.746, 5.693, 6.933], [6.37, 4.073, 12.018], [9.728, 3.36, 6.114], [8.83, 9.908, 10.841], [3.75, 1.803, 13.242], [7.892, 8.933, 8.47], [10.281, 9.352, 12.935], [4.562, 0.267, 6.543], [6.863, 2.815, 7.608], [6.764, 6.919, 11.636], [2.744, 2.704, 11.057], [7.258, 2.832, 11.492], [6.729, 7.573, 10.16], [1.737, 2.535, 6.209], [1.404, 1.349, 7.285], [3.181, 6.99, 6.788], [0.759, 6.211, 10.128], [0.522, 5.616, 8.617], [4.098, 9.515, 7.409], [8.91, 10.096, 12.482], [2.293, 9.322, 13.462], [2.936, 9.624, 8.561], [5.341, 8.984, 8.298], [10.031, 4.957, 6.239], [8.975, 1.13, 12.983], [1.696, 6.51, 6.387], [1.277, 2.029, 11.078], [3.428, 8.476, 10.902], [0.865, 5.946, 14.076], [3.284, 7.019, 8.423], [5.412, 4.876, 8.294], [5.105, 0.933, 13.211], [0.665, 1.573, 9.697], [6.771, 5.367, 11.217], [1.871, 3.975, 6.978], [4.769, 3.942, 12.091], [6.883, 3.196, 6.014], [2.169, 0.113, 19.853], [3.39, 3.201, 12.46], [3.531, 8.483, 6.287], [7.964, 3.307, 18.473], [0.426, 2.668, 5.253], [1.055, 10.302, 13.249], [5.512, 3.273, 8.408], [0.095, 1.511, 8.241], [10.003, 5.945, 11.202], [9.822, 3.746, 13.804], [1.825, 5.474, 11.125], [7.842, 7.01, 12.877], [6.562, 4.777, 5.884], [1.364, 0.69, 11.945], [5.721, 0.769, 11.714], [8.423, 10.237, 9.269], [9.449, 0.382, 8.143], [4.343, 6.039, 6.208], [8.344, 2.953, 5.406], [6.474, 1.697, 10.633], [5.415, 2.636, 9.854], [2.385, 4.14, 13.35], [0.892, 5.282, 7.079], [4.426, 1.811, 6.166], [4.299, 2.592, 7.59], [5.72, 2.302, 5.318], [7.439, 1.805, 24.317], [0.397, 5.883, 20.607], [2.186, 0.661, 24.736], [9.755, 8.871, 19.722], [3.938, 1.812, 24.316], [4.369, 5.951, 16.044], [7.499, 3.618, 20.442], [2.183, 5.915, 24.744], [0.435, 3.065, 22.738], [9.186, 8.354, 24.685], [5.186, 5.514, 18.321], [0.915, 5.759, 18.673], [4.147, 2.298, 20.608], [5.69, 0.661, 24.739], [2.358, 4.36, 16.5], [2.235, 5.043, 21.097], [6.108, 1.907, 20.463], [7.276, 7.258, 20.803], [9.485, 4.318, 21.083], [0.433, 5.59, 22.929], [3.934, 7.065, 24.314], [0.137, 2.218, 20.672], [9.186, 9.722, 23.207], [4.338, 4.088, 17.172], [7.333, 0.258, 20.321], [5.203, 7.2, 20.654], [5.713, 7.144, 16.957], [5.077, 8.618, 18.181], [9.184, 5.913, 24.747], [0.435, 1.808, 24.317], [5.687, 9.726, 23.211], [2.584, 9.494, 21.011], [5.686, 5.917, 24.743], [2.149, 1.615, 20.783], [7.707, 8.685, 19.492], [3.235, 7.142, 19.275], [7.438, 0.34, 22.919], [5.685, 3.103, 24.691], [9.187, 3.1, 24.699], [2.185, 9.728, 23.208], [2.182, 8.356, 24.68], [0.435, 8.316, 22.727], [7.436, 7.062, 24.316], [0.435, 0.343, 22.921], [9.185, 4.472, 23.224], [7.445, 3.062, 22.738], [5.682, 8.357, 24.686], [7.706, 6.872, 17.305], [3.936, 8.317, 22.728], [9.769, 5.682, 16.584], [0.5, 4.176, 17.359], [0.878, 7.818, 19.992], [0.484, 0.235, 19.691], [1.677, 7.63, 18.1], [5.445, 2.373, 17.393], [7.44, 8.312, 22.729], [3.935, 5.589, 22.931], [8.305, 1.362, 15.777], [3.939, 0.343, 22.923], [5.686, 4.477, 23.221], [2.188, 3.102, 24.691], [0.692, 0.843, 14.457], [9.019, 9.927, 21.192], [3.689, 3.625, 19.177], [0.434, 7.064, 24.313], [5.684, 9.667, 20.999], [4.112, 5.502, 20.162], [9.184, 0.656, 24.737], [9.296, 7.142, 20.883], [7.438, 5.589, 22.93], [2.183, 4.475, 23.22], [3.938, 3.065, 22.734], [8.949, 7.68, 15.266], [1.973, 7.124, 16.185], [8.69, 1.843, 20.617], [3.875, 0.498, 19.584], [0.306, 3.181, 11.607], [4.719, 3.631, 15.1], [5.468, 7.546, 12.33], [7.504, 0.536, 18.373], [2.382, 9.484, 18.536], [6.146, 3.33, 14.698], [4.234, 8.848, 19.874], [9.694, 2.039, 14.607], [7.101, 3.582, 15.839], [3.414, 6.928, 13.719], [9.959, 7.996, 17.615], [6.164, 1.847, 14.14], [0.477, 3.192, 19.063], [6.729, 4.257, 13.607], [3.87, 8.473, 12.754], [7.302, 2.057, 17.288], [7.396, 5.536, 19.984], [6.384, 7.821, 15.169], [2.536, 5.839, 14.965], [9.092, 7.039, 16.685], [5.47, 4.257, 21.11], [0.468, 4.842, 12.512], [4.831, 9.912, 13.635], [10.434, 2.721, 16.242]]}, "structure_after_r2SCAN": {"cell_angstrom": [10.5, 10.5, 30.0], "elements": "O O O O O Si Si O Si Si Si Si O O O O O O Si O O O Si O Si Si O Si Si O O O O O O Si O O O O Si O O O O Si Si Si O O O Si Si Si O O O O O O O Si O O O Si O O Si Si O O Hf Hf O Hf Hf O Hf O O O O O Hf O O O O Hf O O Hf Hf Hf Hf Hf O Hf O O Hf Hf O O O O O O O O Hf O O Hf O Hf O O O O O Hf O O Hf O O O O O Hf O O O O Hf O Hf O O O Hf O O O O O O O O O O P Ta Ta O O O O O O Ta Ta O O Ta P O Ta O O", "tags": "1110001010101101001111000100110001011100111010110101001111011100011100002121211222111211111221211111222121112222222222212111111221222111211212221111111111111111111111111111", "positions_angstrom": [[7.295, 0.814, 9.495], [1.285, 7.718, 9.926], [7.91, 9.355, 13.405], [3.056, 2.138, 5.376], [9.836, 2.84, 7.668], [6.588, 8.017, 8.625], [7.89, 7.882, 14.083], [6.633, 6.939, 7.421], [2.758, 8.228, 9.449], [5.746, 5.693, 6.933], [6.497, 4.036, 11.91], [9.728, 3.36, 6.114], [8.874, 9.792, 10.76], [3.806, 1.699, 13.095], [7.892, 8.933, 8.47], [10.383, 9.225, 12.76], [4.562, 0.267, 6.543], [6.863, 2.815, 7.608], [6.906, 6.887, 11.583], [2.819, 2.594, 10.921], [7.383, 2.806, 11.382], [6.78, 7.548, 10.13], [1.737, 2.535, 6.209], [1.404, 1.349, 7.285], [3.181, 6.99, 6.788], [0.849, 6.134, 10.124], [0.522, 5.616, 8.617], [4.098, 9.515, 7.409], [9.012, 9.991, 12.376], [2.388, 9.124, 13.406], [2.936, 9.624, 8.561], [5.341, 8.984, 8.298], [10.031, 4.957, 6.239], [9.025, 1.049, 12.755], [1.696, 6.51, 6.387], [1.397, 1.839, 11.077], [3.595, 8.432, 10.844], [1.14, 5.792, 14.015], [3.284, 7.019, 8.423], [5.412, 4.876, 8.294], [5.174, 0.863, 13.168], [0.525, 1.795, 9.741], [6.85, 5.346, 11.128], [1.871, 3.975, 6.978], [4.902, 3.837, 11.978], [6.883, 3.196, 6.014], [2.447, -0.08, 19.555], [3.513, 3.098, 12.297], [3.531, 8.483, 6.287], [8.08, 3.137, 18.164], [0.426, 2.668, 5.253], [1.197, 10.129, 13.034], [5.512, 3.273, 8.408], [0.095, 1.511, 8.241], [10.141, 5.857, 11.228], [9.65, 3.968, 13.547], [1.92, 5.268, 10.99], [8.049, 6.935, 12.753], [6.562, 4.777, 5.884], [1.592, 0.335, 11.608], [5.851, 0.728, 11.703], [8.446, 10.208, 9.241], [9.449, 0.382, 8.143], [4.343, 6.039, 6.208], [8.344, 2.953, 5.406], [6.544, 1.664, 10.59], [5.453, 2.578, 9.832], [2.587, 4.086, 13.216], [0.892, 5.282, 7.079], [4.426, 1.811, 6.166], [4.299, 2.592, 7.59], [5.72, 2.302, 5.318], [7.735, 1.617, 24.018], [0.692, 5.715, 20.346], [2.482, 0.474, 24.438], [10.077, 8.671, 19.461], [4.234, 1.624, 24.018], [4.686, 5.832, 15.852], [7.776, 3.435, 20.152], [2.479, 5.727, 24.446], [0.731, 2.877, 22.439], [9.482, 8.167, 24.387], [5.474, 5.332, 18.134], [1.198, 5.549, 18.422], [4.436, 2.079, 20.337], [5.986, 0.473, 24.441], [2.705, 4.177, 16.386], [2.511, 4.812, 20.822], [6.391, 1.691, 20.154], [7.578, 7.085, 20.507], [9.792, 4.104, 20.77], [0.729, 5.402, 22.631], [4.23, 6.877, 24.016], [0.408, 2.041, 20.347], [9.482, 9.535, 22.909], [4.67, 3.878, 16.994], [7.632, 0.063, 19.961], [5.506, 7.001, 20.43], [6.021, 6.971, 16.816], [5.362, 8.456, 17.992], [9.48, 5.725, 24.449], [0.731, 1.62, 24.019], [5.983, 9.538, 22.913], [2.84, 9.318, 20.748], [5.982, 5.729, 24.445], [2.422, 1.433, 20.458], [8.021, 8.509, 19.183], [3.514, 6.945, 19.067], [7.734, 0.152, 22.621], [5.981, 2.916, 24.393], [9.483, 2.912, 24.401], [2.481, 9.541, 22.909], [2.478, 8.168, 24.382], [0.731, 8.128, 22.429], [7.732, 6.874, 24.018], [0.731, 0.155, 22.623], [9.481, 4.284, 22.926], [7.741, 2.875, 22.44], [5.978, 8.17, 24.388], [8.009, 6.676, 17.126], [4.232, 8.129, 22.43], [10.04, 5.508, 16.338], [0.809, 4.014, 17.065], [1.189, 7.608, 19.747], [0.761, 0.027, 19.412], [1.988, 7.42, 17.827], [5.55, 2.015, 17.144], [7.736, 8.124, 22.431], [4.231, 5.402, 22.633], [8.506, 1.733, 15.41], [4.235, 0.155, 22.625], [5.982, 4.29, 22.923], [2.484, 2.915, 24.393], [0.828, 0.773, 14.108], [9.296, 9.75, 20.898], [3.998, 3.432, 18.948], [0.73, 6.876, 24.015], [6.007, 9.473, 20.727], [4.4, 5.317, 19.938], [9.48, 0.468, 24.439], [9.583, 6.961, 20.632], [7.734, 5.401, 22.632], [2.479, 4.288, 22.922], [4.234, 2.877, 22.436], [9.207, 7.557, 15.092], [2.32, 6.846, 15.983], [8.969, 1.648, 20.257], [4.168, 0.273, 19.328], [0.618, 2.767, 12.164], [4.598, 3.653, 14.743], [5.684, 7.575, 12.339], [7.807, 0.37, 17.989], [2.644, 9.284, 18.266], [6.075, 3.36, 14.544], [4.504, 8.643, 19.667], [9.923, 2.159, 14.12], [6.736, 3.732, 15.87], [3.641, 6.75, 13.506], [10.273, 7.803, 17.386], [6.166, 1.844, 14.124], [0.682, 2.898, 18.664], [6.834, 4.204, 13.515], [4.013, 8.397, 12.69], [7.432, 1.893, 16.984], [7.697, 5.353, 19.719], [6.631, 7.707, 15.068], [2.969, 5.545, 14.772], [9.376, 6.858, 16.477], [5.782, 4.057, 20.838], [0.638, 4.772, 12.534], [4.919, 9.859, 13.633], [10.882, 2.783, 15.638]]}, "run_times": ["melt and quench of 2 cells with the learned potential PET-MAD, 64 runs (172 atoms): 3,131 to 8,071 s each on 4 vCPUs (AMD EPYC).", "r²SCAN relaxation, 128 runs (172 atoms): 114 to 1,486 s each on 16 vCPUs (AMD EPYC, Intel Xeon).", "HSE06 single point, 4 runs (172 atoms): 612 to 1,026 s each on 16 vCPUs (AMD EPYC, Intel Xeon)."]}